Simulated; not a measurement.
{"formula": "LaPd", "space_group": "Pnma", "property": "Bader charges", "method": {"name": "r²SCAN, with Bader's analysis of the density", "program": "our DFT code", "known_error": "In our tests on over 100 crystals, our DFT code's and VASP's mean charges of an element differed by 0.01 e in the median, and by about 0.3 e at most, in perchlorates, where our DFT code's match a calculation with all the electrons."}, "notes": ["A Bader charge is not an oxidation state: in a salt it's usually smaller, and in an alloy it also counts how the atoms share the space.", "Our own script averages the atoms' charges, and gives any maximum of the density on a bond between two like atoms of a non-metal or metalloid to those atoms.", "Electrons between the atoms, as in an electride, count as an atom's unless the density has a maximum there."], "structure": {"cell": {"a": 7.474, "b": 4.737, "c": 5.771}, "sites": [["La", "4c", 0.1858, 0.25, 0.1445], ["Pd", "4c", 0.0427, 0.25, 0.6538]], "relaxed_in": "r²SCAN", "starting_structure": "a calculated one from the Alexandria database"}, "values": {"mean_charges_e": {"La": 1.37, "Pd": -1.37}, "mean_basin_volumes_Å3": {"La": 23.6, "Pd": 27.5}}, "ground_state": {"method": "r²SCAN", "program": "our DFT code", "energy_above_hull_meV_per_atom": 0, "magnetic_order": "none"}, "run_times": {"this_property": ["Our DFT code, r²SCAN single point with Bader charges (8 atoms, 448 k-points): 21 s on 4 vCPUs (AMD EPYC)."]}}